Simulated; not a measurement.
{"formula": "Pb5Zr3Ti2O15", "space_group": "R3m", "property": "Pockels effect", "method": {"name": "r²SCAN perturbation theory for χ⁽²⁾, the Raman tensors, the Born charges and the vibrations at Γ, in a clamped cell at 0 K and at low optical frequency", "program": "The DFT code, with our own scripts for combining those by Veithen, Gonze and Ghosez's formula", "known_error": "In our tests of χ⁽²⁾, from which the electrons' part follows, on 17 crystals with gaps over 1.5 eV in r²SCAN, a main entry was typically 15% from the one measured with infrared light and at worst 3 times it, in NaNO₂, and small entries were far rougher."}, "notes": ["The electrons' response keeps r²SCAN's own gap, which is about 3.4 eV on its k-mesh, though a mesh can miss the band edges. The electrons' part of r doesn't rest on the vibrations, and is given for its own best directions.", "Where a cation has a lone pair, as Pb, Bi and Sn can, r²SCAN can greatly overstate the polar distortion, as it did in PbTiO₃ and Sn₂P₂S₆.", "The values leave out spin–orbit coupling.", "The remaining notes are on the crystal's structure and ground state.", "In a wide-gap oxide of Ti, V, Nb, Ta, Mo or W, the gap in r²SCAN is typically 0 to 15% below the measured edge of absorption, by our tests.", "With spin–orbit coupling a gap in r²SCAN is usually too narrow, so it needn't be nearer the real one than the gap without."], "structure": {"cell": {"a": 5.77, "c": 35.955}, "sites": [["Pb", "3a", 0, 0, 0], ["Pb", "3a", 0, 0, 0.1932], ["Pb", "3a", 0, 0, 0.3977], ["Pb", "3a", 0, 0, 0.5971], ["Pb", "3a", 0, 0, 0.7919], ["Zr", "3a", 0, 0, 0.2868], ["Zr", "3a", 0, 0, 0.6895], ["Zr", "3a", 0, 0, 0.8849], ["Ti", "3a", 0, 0, 0.0899], ["Ti", "3a", 0, 0, 0.487], ["O", "9b", 0.1657, 0.8343, 0.511], ["O", "9b", 0.1689, 0.8311, 0.1141], ["O", "9b", 0.1742, 0.8258, 0.9124], ["O", "9b", 0.1749, 0.8251, 0.315], ["O", "9b", 0.177, 0.823, 0.7174]], "relaxed_in": "r²SCAN", "starting_structure": "a calculated one from the Materials Project"}, "values": {"largest_r_pm_per_V": null, "largest_n3r_pm_per_V": null, "largest_n3r_over_the_permittivity_along_the_field_pm_per_V": null, "largest_electrons_part_pm_per_V": 1.59, "refractive_indices_for_light_polarised": {"across c": 2.468, "along c": 2.368}}, "measured": ["Measured on PbZr0.6Ti0.4O3 (alloy, R3m): refractive index 2.45 (film, at 800 nm, ellipsometry)."], "ground_state": {"method": "r²SCAN", "program": "dft", "energy_above_hull_meV_per_atom": 38, "magnetic_order": "none"}, "notes_on_the_results": {"notes": ["No r is given. A vibration at Γ is imaginary, at 33i cm⁻¹, so in r²SCAN the crystal would distort, unless zero-point motion or heat holds it. The ions' response is given only at a minimum. That vibration's kinetic energy is 80% Pb and 15% O. Moving the atoms along the vibration at 33i cm⁻¹ would lower the space group to Cm, or further, depending on how its components are combined.", "The remaining notes are on the crystal's structure and ground state.", "Another structure of this formula, one from the Materials Project in space group Cm, lies 7 meV per atom below the crystal."]}, "run_times": {"this_property": ["r²SCAN DFPT Raman tensors and χ⁽²⁾ with their ground state (25 atoms, 3×3×3 k-mesh, 4×4×4 k-mesh for the density and further k-points of its own for the field's response): 4.5 min on 16 vCPUs (Intel Xeon).", "r²SCAN DFPT Γ-point phonons, permittivity and Born charges with their ground state (25 atoms, 32 k-points, further k-points of its own for the field's response): 1.7 min on 16 vCPUs (AMD EPYC).", "r²SCAN DFPT Γ-point phonons with their ground state (25 atoms, 100 k-points): 91 s on 16 vCPUs (AMD EPYC).", "Together these used 2.1 vCPU-hours."]}}